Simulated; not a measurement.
{"formula": "SrCoP", "space_group": "P2_13", "property": "band gap", "method": {"name": "HSE06, without phonons or spin–orbit coupling", "program": "dft", "known_error": "In our tests HSE06 closed several narrow gaps, of up to 0.3 eV, and an optical one of 0.75 eV. A zero can also be false where the real crystal has a lower symmetry."}, "notes": ["The remaining notes are on the crystal's structure and ground state.", "r²SCAN puts the magnetic metals Cr, Fe and Co too low in energy beside many of their compounds, so one that has been made can seem unstable, most of all where that element is among its competing phases."], "caution": "The crystal's structure or ground state is in some doubt; see the notes after the results.", "values": {"band_gap_eV": 0.0}, "structure": {"cell": {"a": 6.106}, "sites": [["Sr", "4a", 0.1194, 0.1194, 0.1194], ["Co", "4a", 0.8457, 0.8457, 0.8457], ["P", "4a", 0.4053, 0.4053, 0.4053]], "relaxed_in": "r²SCAN", "starting_structure": "a calculated one from the Alexandria database"}, "ground_state": {"method": "r²SCAN", "program": "dft", "energy_above_hull_meV_per_atom": 135, "band_gap_eV": 0.0, "magnetic_order": "none"}, "notes_on_the_results": {"notes": ["The remaining notes are on the crystal's structure and ground state.", "Another structure of this formula, one from Alexandria in space group P4/nmm, lies 63 meV per atom below the crystal."]}, "run_times": {"this_property": ["HSE06 single point with band energies (12 atoms, 5×5×5 k-mesh, bands at 4 k-points): 44 s on 16 vCPUs (Intel Xeon)."]}}